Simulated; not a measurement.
{"formula": "Zn3Al2Te6", "space_group": "R3", "property": "phonon spectrum", "method": {"name": "harmonic phonons by finite displacements in r²SCAN+rVV10", "program": "The DFT code for the forces and phonopy 4.13 for the dynamical matrices, with our own scripts for the force constants, their interpolation and the sums", "known_error": "In our tests of r²SCAN on insulators without moments, the highest optical frequency at Γ, without any longitudinal shift, was typically 1.3% from the measured one (91 crystals) and the entropy at 298 K 1.2% (62), with nine in ten within about 6 and 4%, but one soft polar mode was 30% too low. Those tests had phonopy's usual interpolation, and not this one, which hasn't been tested against measurement. It's least sure for the softest sound waves, which it can make too stiff or too soft, and so for the displacements, above all in layers, chains or molecules."}, "notes": ["The force constants are from frozen waves at 4 distinct wavevectors, on a superlattice that is at least 14 Å across.", "The LO–TO splitting is from Born charges and ε∞ found by perturbation theory with r²SCAN.", "The optical frequencies at Γ are without the shift of the longitudinal modes.", "The sums over the modes are given whether or not the crystal survives to each temperature, and leave out anharmonicity and thermal expansion.", "An instability between the calculated wavevectors could be missed, as could a weak one to a uniform strain.", "The Debye temperature is that of a Debye spectrum with the same mean frequency, and can lie far from the usual one, which rests on the sound waves.", "Wavevectors q are in the reciprocal axes of the conventional cell.", "The values leave out spin–orbit coupling.", "The remaining notes are on the crystal's structure and ground state.", "The gap in r²SCAN+rVV10 is typically 20 to 30% too narrow, by our tests.", "With spin–orbit coupling a gap in r²SCAN+rVV10 is usually too narrow, so it needn't be nearer the real one than the gap without."], "structure": {"cell": {"a": 7.369, "c": 20.896}, "sites": [["Zn", "9b", 0.0055, 0.3155, 0], ["Al", "3a", 0, 0, 0.1639], ["Al", "3a", 0, 0, 0.4994], ["Te", "3a", 0, 0, 0.2908], ["Te", "3a", 0, 0, 0.6264], ["Te", "3a", 0, 0, 0.9464], ["Te", "9b", 0.0126, 0.3449, 0.4595]], "relaxed_in": "r²SCAN+rVV10", "starting_structure": "a calculated one, made by putting other elements into a structure from the Materials Project or the Crystallography Open Database and relaxing it with the learned potential PET-OMat"}, "values": {"has_imaginary_modes": false, "highest_frequency_cm-1": 335, "optical_frequencies_at_gamma_cm-1": [44, 44, 56, 56, 62, 69, 75, 75, 92, 92, 100, 131, 131, 140, 142, 147, 153, 153, 166, 170, 170, 207, 207, 207, 287, 296, 296, 306, 318, 318], "highest_longitudinal_frequency_at_gamma_cm-1": 324, "frequencies_at_zone_boundary_cm-1": {"q = (0, 0, 3/2)": [34, 34, 38, 38, 63, 63, 65, 74, 74, 78, 85, 92, 92, 104, 110, 125, 125, 135, 148, 154, 154, 172, 172, 176, 207, 207, 211, 285, 296, 296, 314, 314, 322], "q = (0, 1/2, 1)": [40, 49, 50, 50, 57, 59, 63, 68, 70, 72, 78, 82, 87, 109, 112, 125, 127, 137, 150, 152, 158, 168, 171, 177, 206, 206, 211, 286, 289, 294, 318, 326, 329], "q = (1/2, 0, 1/2)": [42, 45, 46, 50, 52, 56, 60, 64, 68, 69, 79, 81, 82, 101, 116, 133, 135, 140, 149, 151, 158, 168, 169, 177, 205, 208, 211, 287, 290, 293, 314, 327, 335]}, "dispersion_cm-1": {"(ζ, 0, 0)": {"ζ = 0": [0, 0, 0, 44, 44, 56, 57, 62, 69, 75, 76, 92, 92, 100, 131, 132, 140, 142, 147, 153, 158, 166, 170, 173, 207, 207, 210, 287, 296, 306, 310, 318, 322], "ζ = 3/4*": [38, 43, 48, 52, 57, 59, 63, 65, 69, 70, 81, 83, 88, 101, 118, 125, 131, 140, 151, 152, 155, 170, 172, 176, 206, 207, 210, 285, 294, 298, 315, 321, 326], "ζ = 3/2": [40, 49, 50, 50, 57, 59, 63, 68, 70, 72, 78, 82, 87, 109, 112, 125, 127, 137, 150, 152, 158, 168, 171, 177, 206, 206, 211, 286, 289, 294, 318, 326, 329]}, "(ζ, ζ, 0)": {"ζ = 0": [0, 0, 0, 44, 44, 56, 57, 62, 69, 75, 76, 92, 92, 100, 131, 132, 140, 142, 147, 153, 158, 166, 170, 173, 207, 207, 210, 287, 296, 306, 310, 318, 322], "ζ = 1/3*": [42, 46, 50, 52, 53, 55, 61, 63, 63, 71, 77, 83, 89, 111, 118, 123, 134, 136, 150, 153, 156, 168, 172, 175, 206, 207, 211, 286, 290, 294, 318, 323, 334], "ζ = 1/2": [40, 49, 50, 50, 57, 59, 63, 68, 70, 72, 78, 82, 87, 109, 112, 125, 127, 137, 150, 152, 158, 168, 171, 177, 206, 206, 211, 286, 289, 294, 318, 326, 329]}, "(0, 0, ζ)": {"ζ = 0": [0, 0, 0, 44, 44, 56, 56, 63, 69, 75, 75, 92, 92, 100, 131, 131, 142, 142, 149, 153, 153, 170, 170, 174, 207, 207, 211, 287, 296, 296, 318, 318, 324], "ζ = 3/4*": [21, 21, 43, 43, 48, 53, 62, 67, 72, 77, 83, 90, 93, 97, 123, 131, 134, 139, 149, 153, 154, 171, 172, 175, 207, 207, 211, 286, 296, 296, 315, 318, 323], "ζ = 3/2": [34, 34, 38, 38, 63, 63, 65, 74, 74, 78, 85, 92, 92, 104, 110, 125, 125, 135, 148, 154, 154, 172, 172, 176, 207, 207, 211, 285, 296, 296, 314, 314, 322]}}, "density_of_states": {"bin_width_cm-1": 20, "percent_of_modes": [0, 2, 16, 15, 6, 5, 9, 10, 9, 0, 9, 0, 0, 0, 9, 4, 6]}, "mean_frequency_cm-1": 147, "mean_frequency_by_element_cm-1": {"Zn": 137, "Al": 279, "Te": 109}, "debye_temperature_of_the_mean_frequency_K": 283, "widest_gap_cm-1": 73, "branch_groups": [{"branches": 21, "range_cm-1": [0, 158], "kinetic_energy_percent": {"Te": 72, "Zn": 24}}, {"branches": 3, "range_cm-1": [166, 177], "kinetic_energy_percent": {"Zn": 60, "Te": 40}}, {"branches": 3, "range_cm-1": [205, 211], "kinetic_energy_percent": {"Zn": 69, "Te": 31}}, {"branches": 6, "range_cm-1": [284, 335], "kinetic_energy_percent": {"Al": 88, "Te": 11}}], "zero_point_energy_meV_per_atom": 27.4, "vibrational_free_energy_meV_per_atom": {"50 K": 26, "100 K": 20, "200 K": -4, "298 K": -40, "600 K": -192, "1000 K": -453}, "vibrational_entropy_J_per_K_mol_atoms": {"50 K": 6.6, "100 K": 16.2, "200 K": 30.0, "298 K": 39.2, "600 K": 56.1, "1000 K": 68.8}, "isochoric_heat_capacity_J_per_K_mol_atoms": {"50 K": 10.2, "100 K": 17.3, "200 K": 22.2, "298 K": 23.6, "600 K": 24.6, "1000 K": 24.8}, "isochoric_specific_heat_at_298_K_J_per_g_K": 0.256, "mean_on_site_force_constant_N_per_m": {"Zn": 87, "Al": 133, "Te": 117}, "rms_displacement_along_one_axis_at_298_K_Å": {"Zn": 0.126, "Al": 0.112, "Te": 0.108}, "rms_displacement_along_one_axis_at_0_K_Å": {"Zn": 0.051, "Al": 0.055, "Te": 0.041}, "rms_displacement_by_axis_at_298_K_Å": {"Zn": {"c": 0.126, "perpendicular to c": 0.126}, "Al": {"c": 0.108, "perpendicular to c": 0.114}, "Te": {"c": 0.105, "perpendicular to c": 0.11}}}, "ground_state": {"method": "r²SCAN+rVV10", "program": "dft", "energy_above_hull_meV_per_atom": 19, "magnetic_order": "none"}, "notes_on_the_results": {"notes": ["For the interpolation, each force constant, apart from the dipoles' part, which is summed by Ewald's method, is shared among its pair's periodic images, with weights that fall as the seventh power of their distance, and the shares are then adjusted to meet Born and Huang's conditions of rotational invariance and zero stress. That leaves the modes at the superlattice's own wavevectors as they were calculated.", "The zone's boundary is listed only where a wave doubles the cell. The softest mode there has 65% of its kinetic energy on Te and 35% on Zn, and moves the atoms mostly perpendicular to c.", "The dispersion's lines are in the reciprocal axes of the conventional cell, and run from Γ up to the wave that doubles the primitive cell. A point with * is interpolated, which is least sure for the lowest branches, and can make a real mode imaginary, or an imaginary one real. At ζ = 0 the longitudinal modes have their shift for that direction."]}, "run_times": {"this_property": ["r²SCAN+rVV10 single point (11 atoms, 128 k-points): 33 s on 4 vCPUs (AMD EPYC).", "r²SCAN+rVV10 single point, 99 runs: from 17 s (11 atoms, 128 k-points) to 49 s (22 atoms, 64 k-points) on 16 vCPUs (AMD EPYC), summing to 56 min.", "r²SCAN DFPT permittivity and Born charges with their ground state (11 atoms, 4×4×4 k-mesh, further k-points of its own for the field's response): 49 s on 16 vCPUs (AMD EPYC).", "phonopy, phonon spectrum and thermal properties from given force constants (11 atoms): 4 s on 4 vCPUs (AMD EPYC).", "phonopy, phonon spectrum and thermal properties from given force constants (11 atoms): 15 s on 1 vCPU (Intel Xeon).", "phonopy, phonon density of states from given force constants (11 atoms): 6 s on 1 vCPU (Intel Xeon).", "phonopy, phonon dispersion from given force constants (11 atoms): 1 s on 1 vCPU (Intel Xeon).", "Together these used 15 vCPU-hours."]}}